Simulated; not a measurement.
{"formula": "Cs2Rb3LiI6", "space_group": "C2/m", "property": "orbital make-up of the electronic states", "method": {"name": "r²SCAN+rVV10, with Löwdin's projections of the states", "program": "our DFT code", "known_error": "In our tests on 61 crystals, our DFT code and VASP agreed within 0.05 eV on a centre and 1 point on a share nine times in ten, but another choice of orbitals often changes a share by 10 to 60% of itself, and typically moves a centre by 0.1 eV, or by 0.3 for an early metal's d and 0.7 for a metal's p."}, "notes": ["Our DFT code projects the states on free atoms' orbitals, made orthogonal by Löwdin's method, and our own script averages over energy, so counts and shares are approximate.", "A shell's centre is the mean energy of the middle 80% of its filled states, over all its element's atoms, and its marks are the means around their 10% and 90% points. Its count includes its share of the bonds, so a formally empty shell has one too.", "Energies are from the valence-band top, and states are counted down to −17 eV. A shell may have gaps between its marks, so its centre is a mean and needn't be a level. Weight in a distant band can pull a mark far out, and the centre too.", "The shares of the highest filled and the lowest empty state are means over any states that are degenerate with them. Those within 0.3 eV can differ, since a flatter band nearby can outweigh that state.", "The empty d shell of Cs isn't projected on, so the other atoms' shares take in part of that weight.", "These states are calculated without spin–orbit coupling, which would split Cs 5p, I 5p and Rb 4p.", "The remaining notes are on the crystal's structure and ground state.", "The gap of a halide in r²SCAN+rVV10 is typically 25 to 35% too narrow, by our tests.", "With spin–orbit coupling a gap in r²SCAN+rVV10 is usually too narrow, so it needn't be nearer the real one than the gap without."], "caution": "Some of these results are doubtful; see the notes after them.", "structure": {"cell": {"a": 9.013, "b": 15.502, "c": 8.731, "beta": 110.13}, "sites": [["Cs", "4g", 0, 0.1642, 0], ["Rb", "2c", 0, 0, 0.5], ["Rb", "4h", 0, 0.3253, 0.5], ["Li", "2b", 0, 0.5, 0], ["I", "4i", 0.3014, 0, 0.2283], ["I", "8j", 0.2674, 0.1513, 0.7554]], "relaxed_in": "r²SCAN+rVV10", "starting_structure": "a calculated one from the Alexandria database"}, "values": {"filled_shells": {"Cs 5p": {"electrons_per_atom": 6.0, "centre_eV": -6.9, "lower_mark_eV": -7.0, "upper_mark_eV": -6.8}, "Rb 4p": {"electrons_per_atom": 6.0, "centre_eV": -9.6, "lower_mark_eV": -9.9, "upper_mark_eV": -9.5}, "I 5p": {"electrons_per_atom": 5.7, "centre_eV": -0.55, "lower_mark_eV": -1.1, "upper_mark_eV": -0.2}}, "shares_within_0.3_eV_of_the_valence_band_top_percent": {"I 5p": 98, "the rest": 2}, "shares_within_0.3_eV_of_the_conduction_band_bottom_percent": {"I 5p": 3, "the rest": 97}, "shares_of_the_highest_filled_state_percent": {"I 5p": 99, "the rest": 1}, "shares_of_the_lowest_empty_state_percent": {"the rest": 100}}, "ground_state": {"method": "r²SCAN+rVV10", "program": "our DFT code", "energy_above_hull_meV_per_atom": 71, "magnetic_order": "none"}, "notes_on_the_results": {"notes": ["The highest energy at which Cs 5p holds most of the states is −6.83 eV, and the next band begins 5.35 eV above that. The highest energy at which Rb 4p holds most of the states is −9.43 eV, and the next band begins 2.45 eV above that.", "The rest of the states lies in shells that aren't named, such as most elements' outer s, or in no orbital, as between the atoms. At the conduction-band bottom it is so large that the named shells are a poor description. Most metals' empty p shells aren't projected on, so their neighbours' counts and shares take in part of that weight."]}, "run_times": {"this_property": ["Our DFT code, r²SCAN+rVV10 single point with density of states (12 atoms, 48 k-points, 448-point k-mesh for the density of states): 1.7 min on 16 vCPUs (Intel Xeon)."]}}